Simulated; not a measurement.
{"formula": "Hg3CdTe4", "space_group": "P-43m", "property": "plasma frequency and Fermi velocity", "method": {"name": "r²SCAN+rVV10", "program": "The DFT code and BoltzTraP2 26.3.1", "known_error": "In our tests on 28 metals, its plasma frequencies missed the measured ones by 13% in the median and were mostly too high, most of all in the magnets Fe and FeSn, at 1.7 and 2.6 times the measured."}, "caution": "Some of these results are doubtful; see the notes after them.", "values": {"plasma_frequency_eV": null, "rms_fermi_velocity_1e5_m_per_s": null, "resistivity_times_mean_free_path_1e-16_ohm_m2": null}, "structure": {"cell": {"a": 6.525}, "sites": [["Hg", "3c", 0, 0.5, 0.5], ["Cd", "1a", 0, 0, 0], ["Te", "4e", 0.2496, 0.2496, 0.2496]], "relaxed_in": "r²SCAN+rVV10", "starting_structure": "a calculated one from the Materials Project"}, "ground_state": {"method": "r²SCAN+rVV10", "program": "dft", "energy_above_hull_meV_per_atom": 4, "magnetic_order": "none"}, "notes_on_the_results": {"notes": ["BoltzTraP2 interpolated the bands from 85 irreducible k-points. The sums over the Fermi surface are at 300 K, without spin–orbit coupling. The plasma frequency is Drude's, unscreened. All electrons are taken to have one mean free path λ, which isn't calculated. Correlations that make electrons heavier are left out. The figures below failed a check, so they are only a guide, and aren't given as values.", "The plasma frequency is 0.19 eV in all directions. The root-mean-square velocity is 5.07 × 10⁵ m/s.", "The resistivity times λ is 9700 × 10⁻¹⁶ Ω m² in all directions. A product of over 999 isn't given as a value, since it is only rough, and the k-mesh's noise can make it far too low.", "With under 0.02 states per eV and atom at the Fermi level the sums are unsure, since the k-meshes may miss or misjudge such small pockets of carriers. The valence and conduction bands overlap by next to nothing, if at all, so the number of carriers depends strongly on the temperature.", "A plasma frequency under 0.2 eV may be mostly the k-mesh's noise.", "The remaining notes are on the crystal's structure and ground state.", "The ground state's bands, in r²SCAN+rVV10, touch or overlap only slightly, and that functional can close a real gap."]}, "run_times": {"this_property": ["r²SCAN+rVV10 single point with band energies, 2 runs (8 atoms, 256 k-points): 20 s (bands at 19 k-points) and 26 s (bands at 40 k-points) on 4 vCPUs (AMD EPYC).", "r²SCAN+rVV10 single point with band energies, 3 runs (8 atoms, 256 k-points): from 13 s (bands at 85 k-points) to 22 s (bands at 320 k-points) on 16 vCPUs (AMD EPYC), summing to 55 s.", "BoltzTraP2, band interpolation and Boltzmann transport, 3 runs (8 atoms, 4 bands): from 2 s (40 irreducible k-points) to 3 s (19 irreducible k-points) on 4 vCPUs (Intel Xeon), summing to 7 s.", "Together these used 18 vCPU-minutes."]}}